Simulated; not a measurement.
{"formula": "RuGa2", "space_group": "Fddd", "property": "cell", "units": {"volume": "Å³ per atom", "a": "Å", "b": "Å", "c": "Å"}, "notes": ["A calculated cell leaves out zero-point and thermal expansion, unless its method names them.", "The starting structure is a calculated one from the Materials Project, with 6 atoms in the primitive cell.", "A method without structure_from relaxed the crystal itself. Its time sums all of its runs on this crystal, with any search of magnetic orders. A method with structure_from starts from that ground state, whose runs its time leaves out, and so does one with relaxed_again_from, which then relaxes the crystal by its own method. Runs on elements and free atoms, which many crystals share, are mostly left out too. Machines differ, so like runs' times can differ severalfold. K-points are counted before symmetry."], "calculated": {"learned potentials": [{"method": "MACE-MPA-0 (a learned potential that was trained on PBE), at its own relaxed structure and not DFT's", "program": "UPET 0.3.1; MACE 0.3.16; ASE 3.30", "calculation": "a look by learned potentials", "values": {"volume": 14.42}, "vCPU_hours": 0.19, "longest_run": "The learned potentials MACE-MPA-0, PET-MAD, PET-OMat and PET-OMATPES, relaxation in each (2 atoms): 28 s on 4 vCPUs (AMD EPYC)", "time_is_shared_with": ["PET-MAD", "PET-OMATPES", "PET-OMat"]}, {"method": "PET-MAD (a learned potential that was trained on r²SCAN), at its own relaxed structure and not DFT's", "program": "UPET 0.3.1; MACE 0.3.16; ASE 3.30", "calculation": "a look by learned potentials", "values": {"volume": 13.95}, "vCPU_hours": 0.19, "longest_run": "The learned potentials MACE-MPA-0, PET-MAD, PET-OMat and PET-OMATPES, relaxation in each (2 atoms): 28 s on 4 vCPUs (AMD EPYC)", "time_is_shared_with": ["PET-OMATPES", "PET-OMat", "MACE-MPA-0"]}, {"method": "PET-OMat (a learned potential that was trained on PBE), at its own relaxed structure and not DFT's", "program": "UPET 0.3.1; MACE 0.3.16; ASE 3.30", "calculation": "a look by learned potentials", "values": {"volume": 14.49}, "vCPU_hours": 0.19, "longest_run": "The learned potentials MACE-MPA-0, PET-MAD, PET-OMat and PET-OMATPES, relaxation in each (2 atoms): 28 s on 4 vCPUs (AMD EPYC)", "time_is_shared_with": ["PET-MAD", "PET-OMATPES", "MACE-MPA-0"]}, {"method": "PET-OMATPES (a learned potential that was trained on r²SCAN), at its own relaxed structure and not DFT's", "program": "UPET 0.3.1; MACE 0.3.16; ASE 3.30", "calculation": "a look by learned potentials", "values": {"volume": 14.02}, "vCPU_hours": 0.19, "longest_run": "The learned potentials MACE-MPA-0, PET-MAD, PET-OMat and PET-OMATPES, relaxation in each (2 atoms): 28 s on 4 vCPUs (AMD EPYC)", "time_is_shared_with": ["PET-MAD", "PET-OMat", "MACE-MPA-0"]}], "the local density approximation": [{"method": "LDA", "program": "our DFT code", "values": {"volume": 13.51, "a": 4.674, "b": 8.074, "c": 8.59}, "vCPU_hours": 0.054, "longest_run": "Our DFT code, LDA single point (6 atoms, 135 k-points, spin-polarised, light settings): 13 s on 4 vCPUs (Intel Xeon)"}], "GGAs": [{"method": "AM05", "program": "VASP 6.6.1", "values": {"volume": 13.8, "a": 4.712, "b": 8.118, "c": 8.661}}, {"method": "BLYP", "program": "our DFT code", "values": {"volume": 15.35, "a": 4.895, "b": 8.538, "c": 8.813}, "vCPU_hours": 0.097, "longest_run": "Our DFT code, BLYP single point (6 atoms, 10×10×10 k-mesh): 25 s on 4 vCPUs (Intel Xeon)"}, {"method": "PBE", "program": "VASP 6.6.1", "values": {"volume": 14.46, "a": 4.785, "b": 8.274, "c": 8.765}}, {"method": "PBE", "program": "our DFT code", "values": {"volume": 14.44, "a": 4.784, "b": 8.27, "c": 8.758}, "vCPU_hours": 0.048, "longest_run": "Our DFT code, PBE relaxation (6 atoms, 6×6×6 k-mesh, 6 steps): 7 s on 4 vCPUs (AMD EPYC)"}, {"method": "PBEsol", "program": "our DFT code", "values": {"volume": 13.86, "a": 4.716, "b": 8.137, "c": 8.667}, "vCPU_hours": 0.04, "longest_run": "Our DFT code, PBEsol single point with band energies (6 atoms, 256 k-points, bands at 259 k-points): 8 s on 4 vCPUs (AMD EPYC)"}, {"method": "PBEsol", "program": "VASP 6.6.1", "values": {"volume": 13.88, "a": 4.719, "b": 8.145, "c": 8.668}}, {"method": "revPBE", "program": "our DFT code", "values": {"volume": 14.67, "a": 4.811, "b": 8.317, "c": 8.799}, "vCPU_hours": 0.08, "longest_run": "Our DFT code, revPBE single point (6 atoms, 10×10×10 k-mesh): 24 s on 4 vCPUs (Intel Xeon)"}, {"method": "RPBE", "program": "our DFT code", "values": {"volume": 14.76, "a": 4.822, "b": 8.336, "c": 8.815}, "vCPU_hours": 0.063, "longest_run": "Our DFT code, RPBE relaxation (6 atoms, 6×6×6 k-mesh, 6 steps): 8 s on 4 vCPUs (AMD EPYC)"}], "GGAs with dispersion forces": [{"method": "BEEF-vdW", "program": "VASP 6.6.1", "values": {"volume": 14.65, "a": 4.811, "b": 8.307, "c": 8.8}}, {"method": "optB86b-vdW", "program": "VASP 6.6.1", "values": {"volume": 14.19, "a": 4.753, "b": 8.218, "c": 8.717}}, {"method": "optB88-vdW", "program": "VASP 6.6.1", "values": {"volume": 14.5, "a": 4.791, "b": 8.31, "c": 8.742}}, {"method": "PBE+D3", "program": "our DFT code", "values": {"volume": 13.97, "a": 4.728, "b": 8.153, "c": 8.697}, "vCPU_hours": 0.047, "longest_run": "Our DFT code, PBE+D3 single point with band energies (6 atoms, 256 k-points, bands at 259 k-points): 8 s on 4 vCPUs (AMD EPYC)"}, {"method": "rev-vdW-DF2", "program": "VASP 6.6.1", "values": {"volume": 14.25, "a": 4.761, "b": 8.235, "c": 8.722}}, {"method": "revPBE+D3", "program": "our DFT code", "values": {"volume": 13.78, "a": 4.704, "b": 8.098, "c": 8.679}, "vCPU_hours": 0.044, "longest_run": "Our DFT code, revPBE+D3 single point with band energies (6 atoms, 256 k-points, bands at 259 k-points): 8 s on 4 vCPUs (AMD EPYC)"}, {"method": "rVV10", "program": "VASP 6.6.1", "values": {"volume": 14.8, "a": 4.826, "b": 8.354, "c": 8.812}}, {"method": "vdW-DF-cx", "program": "VASP 6.6.1", "values": {"volume": 13.99, "a": 4.73, "b": 8.169, "c": 8.691}}, {"method": "vdW-DF2", "program": "VASP 6.6.1", "values": {"volume": 15.96, "a": 4.972, "b": 8.661, "c": 8.894}}, {"method": "vdW-DF3-opt2", "program": "VASP 6.6.1", "values": {"volume": 14.2, "a": 4.756, "b": 8.226, "c": 8.713}}], "meta-GGAs": [{"method": "LAK", "program": "VASP 6.6.1", "values": {"volume": 14.56, "a": 4.781, "b": 8.326, "c": 8.778}}, {"method": "MS2", "program": "VASP 6.6.1", "values": {"volume": 13.87, "a": 4.718, "b": 8.144, "c": 8.664}}, {"method": "OFR2", "program": "VASP 6.6.1", "values": {"volume": 13.9, "a": 4.713, "b": 8.173, "c": 8.661}}, {"method": "revTPSS", "program": "VASP 6.6.1", "values": {"volume": 13.83, "a": 4.713, "b": 8.107, "c": 8.688}}, {"method": "r²SCAN", "program": "our DFT code", "values": {"volume": 14.0, "a": 4.726, "b": 8.186, "c": 8.682}, "vCPU_hours": 0.068, "longest_run": "Our DFT code, r²SCAN single point with band energies (6 atoms, 256 k-points, bands at 259 k-points): 12 s on 4 vCPUs (AMD EPYC)"}, {"method": "r²SCAN", "program": "VASP 6.6.1", "values": {"volume": 14.01, "a": 4.728, "b": 8.19, "c": 8.682}}, {"method": "r²SCAN", "program": "ABINIT 10.8.3", "values": {"volume": 14.04, "a": 4.73, "b": 8.195, "c": 8.694}}, {"method": "r²SCAN+D3", "program": "our DFT code", "values": {"volume": 13.79, "a": 4.703, "b": 8.134, "c": 8.655}, "vCPU_hours": 0.051, "longest_run": "Our DFT code, r²SCAN+D3 single point with band energies (6 atoms, 256 k-points, bands at 259 k-points): 9 s on 4 vCPUs (AMD EPYC)"}, {"method": "r²SCAN+D4", "program": "our DFT code", "values": {"volume": 13.85, "a": 4.709, "b": 8.149, "c": 8.663}, "vCPU_hours": 0.049, "longest_run": "Our DFT code, r²SCAN+D4 single point with band energies (6 atoms, 256 k-points, bands at 259 k-points): 9 s on 4 vCPUs (AMD EPYC)"}, {"method": "r²SCAN+rVV10", "program": "our DFT code", "values": {"volume": 13.86, "a": 4.71, "b": 8.15, "c": 8.665}, "vCPU_hours": 0.066, "longest_run": "Our DFT code, r²SCAN+rVV10 single point with band energies (6 atoms, 256 k-points, bands at 259 k-points): 15 s on 4 vCPUs (Intel Xeon Platinum 8488C)"}, {"method": "r²SCAN-L", "program": "VASP 6.6.1", "values": {"volume": 14.29, "a": 4.759, "b": 8.26, "c": 8.723}}, {"method": "SCAN", "program": "VASP 6.6.1", "values": {"volume": 13.81, "a": 4.698, "b": 8.151, "c": 8.656}}], "hybrid functionals": [{"method": "B3LYP", "program": "our DFT code", "values": {"volume": 14.64, "a": 4.807, "b": 8.376, "c": 8.727}, "vCPU_hours": 0.73, "longest_run": "Our DFT code, B3LYP single point (6 atoms, 5×5×5 k-mesh, spin-polarised): 43 s on 16 vCPUs (AMD EPYC)"}, {"method": "HSE06", "program": "our DFT code", "values": {"volume": 13.95, "a": 4.723, "b": 8.167, "c": 8.676}, "vCPU_hours": 0.59, "longest_run": "Our DFT code, HSE06 single point (6 atoms, 5×5×5 k-mesh, spin-polarised): 34 s on 16 vCPUs (AMD EPYC)"}, {"method": "HSE06", "program": "VASP 6.6.1", "values": {"volume": 13.94, "a": 4.724, "b": 8.167, "c": 8.67}}, {"method": "HSE06+D3", "program": "our DFT code", "values": {"volume": 13.39, "a": 4.657, "b": 8.027, "c": 8.599}, "vCPU_hours": 0.64, "longest_run": "Our DFT code, HSE06+D3 single point (6 atoms, 5×5×5 k-mesh, spin-polarised): 40 s on 16 vCPUs (AMD EPYC)"}, {"method": "HSEsol", "program": "our DFT code", "values": {"volume": 13.6, "a": 4.682, "b": 8.089, "c": 8.615}, "vCPU_hours": 1.5, "longest_run": "Our DFT code, HSEsol relaxation (6 atoms, 5×5×5 k-mesh, 7 steps): 1.7 min on 16 vCPUs (AMD EPYC)"}, {"method": "PBE0", "program": "our DFT code", "values": {"volume": 13.93, "a": 4.721, "b": 8.162, "c": 8.674}, "vCPU_hours": 0.68, "longest_run": "Our DFT code, PBE0 single point (6 atoms, 5×5×5 k-mesh, spin-polarised): 66 s on 16 vCPUs (Intel Xeon)"}, {"method": "r²SCAN0", "program": "our DFT code", "values": {"volume": 13.69, "a": 4.69, "b": 8.113, "c": 8.633}, "vCPU_hours": 0.87, "longest_run": "Our DFT code, r²SCAN0 single point (6 atoms, 5×5×5 k-mesh, spin-polarised): 59 s on 16 vCPUs (Intel Xeon)"}, {"method": "r²SCANh", "program": "our DFT code", "values": {"volume": 13.86, "a": 4.709, "b": 8.156, "c": 8.663}, "vCPU_hours": 0.91, "longest_run": "Our DFT code, r²SCANh single point (6 atoms, 5×5×5 k-mesh, spin-polarised): 68 s on 16 vCPUs (AMD EPYC)"}]}}